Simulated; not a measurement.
{"formula": "Ti2Se3", "space_group": "C2/c", "property": "Bader charges", "method": {"name": "r²SCAN, with Bader's analysis of the density", "program": "our DFT code", "known_error": "In our tests on over 100 crystals, our DFT code's and VASP's mean charges of an element differed by 0.01 e in the median, and by about 0.3 e at most, in perchlorates, where our DFT code's match a calculation with all the electrons."}, "notes": ["A Bader charge is not an oxidation state: in a salt it's usually smaller, and in an alloy it also counts how the atoms share the space.", "Our own script averages the atoms' charges, and gives any maximum of the density on a bond between two like atoms of a non-metal or metalloid to those atoms.", "Electrons between the atoms, as in an electride, count as an atom's unless the density has a maximum there.", "The remaining notes are on the crystal's structure and ground state.", "Without a U, r²SCAN can turn an insulating sulfide or selenide with moments into a metal, as r²SCAN did GaV₄S₈ in our tests, though most such metals had no gap in HSE06 either.", "r²SCAN can give a metal moments that are too large, or that the real one lacks, and can choose the wrong order."], "caution": "The crystal's structure or ground state is in some doubt; see the notes after the results.", "structure": {"cell": {"a": 6.369, "b": 10.889, "c": 6.245, "beta": 108.45}, "sites": [["Ti", "4e", 0, 0.2399, 0.25], ["Ti", "4e", 0, 0.928, 0.25], ["Se", "4c", 0.25, 0.25, 0], ["Se", "8f", 0.2412, 0.4178, 0.4987]], "relaxed_in": "r²SCAN", "starting_structure": "a calculated one from the Alexandria database"}, "values": {"mean_charges_e": {"Ti": 1.6, "Se": -1.06}, "mean_basin_volumes_Å3": {"Ti": 10.3, "Se": 27.4}}, "ground_state": {"method": "r²SCAN", "program": "our DFT code", "energy_above_hull_meV_per_atom": 85, "magnetic_order": "antiferromagnetic"}, "notes_on_the_results": {"notes": ["The remaining notes are on the crystal's structure and ground state.", "The crystal lies 85 meV per atom above another structure of this formula, one from OQMD in space group P2_1/m."]}, "run_times": {"this_property": ["Our DFT code, r²SCAN single point with Bader charges (20 atoms, 256 k-points, spin-polarised): 2.0 min on 16 vCPUs (Intel Xeon)."]}}